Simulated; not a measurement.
{"formula": "Ag2HfS3", "space_group": "C2/m", "property": "orbital make-up of the electronic states", "method": {"name": "r²SCAN, with Löwdin's projections of the states", "program": "our DFT code", "known_error": "In our tests on 61 crystals, our DFT code and VASP agreed within 0.05 eV on a centre and 1 point on a share nine times in ten, but another choice of orbitals often changes a share by 10 to 60% of itself, and typically moves a centre by 0.1 eV, or by 0.3 for an early metal's d and 0.7 for a metal's p."}, "notes": ["Our DFT code projects the states on free atoms' orbitals, made orthogonal by Löwdin's method, and our own script averages over energy, so counts and shares are approximate.", "A shell's centre is the mean energy of the middle 80% of its filled states, over all its element's atoms, and its marks are the means around their 10% and 90% points. Its count includes its share of the bonds, so a formally empty shell has one too.", "Energies are from the valence-band top, and states are counted down to −12 eV, or −17 for Hf 5d and S 3p. A shell may have gaps between its marks, so its centre is a mean and needn't be a level. Weight in a distant band can pull a mark far out, and the centre too.", "The shares of the highest filled and the lowest empty state are means over any states that are degenerate with them. Those within 0.3 eV can differ, since a flatter band nearby can outweigh that state.", "The rest of the states lies in shells that aren't named, such as most elements' outer s, or in no orbital, as between the atoms. Most metals' empty p shells aren't projected on, so their neighbours' counts and shares take in part of that weight.", "These states are calculated without spin–orbit coupling, which would split Hf 5d.", "The remaining notes are on the crystal's structure and ground state.", "r²SCAN puts Cu's and Ag's filled d levels too high, so such a compound's gap is typically 0.6 to 1.1 eV too narrow, and can close."], "caution": "The crystal's structure or ground state is in some doubt; see the notes after the results.", "values": {"filled_shells": {"Ag 4d": {"electrons_per_atom": 9.9, "centre_eV": -3.2, "lower_mark_eV": -4.5, "upper_mark_eV": -1.7}, "Hf 5d": {"electrons_per_atom": 2.5, "centre_eV": null, "lower_mark_eV": null, "upper_mark_eV": -1.4}, "S 3p": {"electrons_per_atom": 4.8, "centre_eV": -3.25, "lower_mark_eV": -5.2, "upper_mark_eV": -0.9}}, "shares_within_0.3_eV_of_the_valence_band_top_percent": {"S 3p": 59, "Ag 4d": 30, "Hf 5d": 6, "the rest": 4}, "shares_within_0.3_eV_of_the_conduction_band_bottom_percent": {"Hf 5d": 66, "S 3p": 8, "Ag 4d": 2, "the rest": 24}, "shares_of_the_highest_filled_state_percent": {"S 3p": 67, "Ag 4d": 25, "Hf 5d": 6, "the rest": 1}, "shares_of_the_lowest_empty_state_percent": {"Hf 5d": 67, "S 3p": 3, "Ag 4d": 3, "the rest": 26}}, "structure": {"cell": {"a": 6.581, "b": 11.407, "c": 6.738, "beta": 109.05}, "sites": [["Ag", "2a", 0, 0, 0], ["Ag", "2d", 0, 0.5, 0.5], ["Ag", "4g", 0, 0.3459, 0], ["Hf", "4h", 0, 0.1697, 0.5], ["S", "4i", 0.2122, 0, 0.7308], ["S", "8j", 0.2417, 0.1819, 0.2705]], "relaxed_in": "r²SCAN", "starting_structure": "a calculated one from the Alexandria database"}, "ground_state": {"method": "r²SCAN", "program": "our DFT code", "energy_above_hull_meV_per_atom": 58, "magnetic_order": "none"}, "notes_on_the_results": {"notes": ["Part of Hf 5d lies far down, among the s bands, which pull its lower mark down to −12.2 eV, and can pull its centre too, which comes out at −4.58 eV, so neither is given as a value.", "The remaining notes are on the crystal's structure and ground state.", "Another structure of this formula, a measured one (COD 1509813) in space group Cmce, lies 51 meV per atom below the crystal."]}, "run_times": {"this_property": ["Our DFT code, r²SCAN single point with density of states (12 atoms, 100 k-points, 900-point k-mesh for the density of states): 29 s on 16 vCPUs (AMD EPYC)."]}}